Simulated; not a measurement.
{"formula": "Sr2Ir3Ga9", "space_group": "C2/c", "property": "orbital make-up of the electronic states", "method": {"name": "r²SCAN, with Löwdin's projections of the states", "program": "our DFT code", "known_error": "In our tests on 61 crystals, our DFT code and VASP agreed within 0.05 eV on a centre and 1 point on a share nine times in ten, but another choice of orbitals often changes a share by 10 to 60% of itself, and typically moves a centre by 0.1 eV, or by 0.3 for an early metal's d and 0.7 for a metal's p."}, "notes": ["Our DFT code projects the states on free atoms' orbitals, made orthogonal by Löwdin's method, and our own script averages over energy, so counts and shares are approximate.", "A shell's centre is the mean energy of the middle 80% of its filled states, over all its element's atoms, and its marks are the means around their 10% and 90% points. Its count includes its share of the bonds, so a formally empty shell has one too.", "Energies are from the Fermi level, and states are counted down to −12 eV, or −17 for Ga 4s and Ga 4p. A shell may have gaps between its marks, so its centre is a mean and needn't be a level. Weight in a distant band can pull a mark far out, and the centre too.", "Densities of states are of both spins, and are converged to about 5%, except beside narrow peaks and in dips. Those at the Fermi level are averaged over about 0.1 eV, so beside a steep edge they take in its tail.", "The rest of the states lies in shells that aren't named, such as most elements' outer s, or in no orbital, as between the atoms. Most metals' empty p shells aren't projected on, so their neighbours' counts and shares take in part of that weight.", "The empty d shell of Sr is projected on for the shares, and not for the counts.", "The d shell of Sr is wide enough to take in part of the neighbours' states, so its weight at the Fermi level can be too high.", "These states are calculated without spin–orbit coupling, which would split Ir 5d."], "structure": {"cell": {"a": 13.151, "b": 7.553, "c": 10.83, "beta": 114.01}, "sites": [["Sr", "8f", 0.1676, 0.0838, 0.2493], ["Ir", "4c", 0.25, 0.25, 0], ["Ir", "8f", 0.0854, 0.2439, 0.5003], ["Ga", "4e", 0, 0.3781, 0.25], ["Ga", "8f", 0.0604, 0.0895, 0.9302], ["Ga", "8f", 0.0999, 0.4184, 0.0573], ["Ga", "8f", 0.1012, 0.3157, 0.749], ["Ga", "8f", 0.2242, 0.4196, 0.433]], "relaxed_in": "r²SCAN", "starting_structure": "a calculated one from the Alexandria database"}, "values": {"filled_shells": {"Ir 5d": {"electrons_per_atom": 8.1, "centre_eV": -2.89, "lower_mark_eV": -5.1, "upper_mark_eV": -1.3}, "Ga 4s": {"electrons_per_atom": 1.1, "centre_eV": -6.6, "lower_mark_eV": -9.9, "upper_mark_eV": -2.4}, "Ga 4p": {"electrons_per_atom": 2.2, "centre_eV": -3.62, "lower_mark_eV": -8.3, "upper_mark_eV": -0.7}}, "states_at_the_fermi_level_per_eV_per_atom": 0.34, "mean_states_per_eV_per_atom_in_ranges_from_the_fermi_level": {"−1.5 to 0 eV": 0.43, "−0.3 to 0 eV": 0.27, "0 to 0.3 eV": 0.36, "0 to 1.5 eV": 0.21}, "shares_at_the_fermi_level_percent": {"Ga 4p": 47, "Ir 5d": 25, "Sr 4d": 17, "Ga 4s": 7, "the rest": 5}, "states_at_the_fermi_level_per_eV_per_atom_of_its_element": {"Sr 4d": 0.41, "Ir 5d": 0.38, "Ga 4s": 0.035, "Ga 4p": 0.24}}, "ground_state": {"method": "r²SCAN", "program": "our DFT code", "energy_above_hull_meV_per_atom": 0, "magnetic_order": "none"}, "notes_on_the_results": {"notes": ["Within 1.5 eV of the Fermi level the density of states, per eV and atom and averaged over about 0.1 eV, is highest (0.58) at −1.45 eV. Within 1.5 eV of the Fermi level it is lowest (0.079) at +1.10 eV."]}, "run_times": {"this_property": ["Our DFT code, r²SCAN single point with density of states, 2 runs (28 atoms, 6×6×6 k-mesh, 11×11×11 k-mesh for the density of states): 7.3 to 12 min each on 16 vCPUs (Intel Xeon).", "Of these, the runs added for the analysis of the shells (methods run: r²SCAN) used 3.1 vCPU-hours.", "Of these, the runs added for the analysis of the Fermi level (methods run: r²SCAN) used 1.9 vCPU-hours.", "A calculation may also rest on runs that weren't added for it."]}}